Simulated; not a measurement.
{"series": "Loss of vinyl from La(vinyl)Z2 as a radical, in the gas", "what_changes": "the ligand Z, which stays", "about": "These values are gathered from the members' own records, and the series may have further members that aren't given here. A pair of members is compared in the methods that have both. The methods disagree on it if two put it in opposite orders, each by more than any stated margin, and it's otherwise too close to tell if one is within that margin. Signs are counted likewise. A percentage is null where the mean size is within the margin. Agreement between methods doesn't show that they're right.", "quantities": [{"quantity": "the reaction's enthalpy at 298 K, in kJ/mol", "methods_and_checks": ["Single points, in Gaussian bases, on PBE0-D3(BJ) structures, with shared vibrational and spin–orbit terms. CCSD(T) is in a triple-zeta basis, with MP2's correction to quadruple zeta. A member may never have been made. The check that follows covers only the members that are marked as within it. On 30 measured transition metals' bond enthalpies (nearly all to F, Cl or methyl, and none of them to Zr or Hf), ωB97M-V is off by a mean of 18 kJ/mol (4.8%), and passes the marks that were set beforehand."], "members": [{"member": "LaCp2(vinyl) (Z = Cp)", "note": "CCSD(T) is unsure for LaCp2, whose T1 diagnostic is 0.070.", "ωB97M-V": 339.4, "PBE0-D3(BJ)": 313.5, "r²SCAN-D4": 303.7, "ωB97M(2)": 330.8, "CCSD(T)": 334.0}, {"member": "La(vinyl)3 (Z = vinyl, vinyl)", "note": "The DFT code warned of La(vinyl)2 in CCSD(T) (large singles), so that method's value is less sure.", "ωB97M-V": 339.6, "PBE0-D3(BJ)": 313.9, "r²SCAN-D4": 302.1, "ωB97M(2)": 327.6, "CCSD(T)": 326.6}, {"member": "La(vinyl)Cl2 (Z = Cl)", "ωB97M-V": 348.4, "PBE0-D3(BJ)": 327.7, "r²SCAN-D4": 317.0, "ωB97M(2)": 339.4, "CCSD(T)": 335.0}], "agreement": {"margin": 4.0, "all methods": {"on_each_member's_sign": {"agree": 3, "disagree": 0}, "on_each_pair's_order": {"agree": 1, "disagree": 0, "too_close_to_tell": 2}}, "PBE0-D3(BJ) against ωB97M-V": {"on_each_member's_sign": {"agree": 3, "disagree": 0}, "on_each_pair's_order": {"agree": 2, "disagree": 0, "too_close_to_tell": 1}, "mean_difference": -24.1, "mean_absolute_difference_as_percent_of_the_mean_size": 7.0, "mean_absolute_difference_in_changes_between_members_as_percent_of_their_mean_size": 57.8}, "r²SCAN-D4 against ωB97M-V": {"on_each_member's_sign": {"agree": 3, "disagree": 0}, "on_each_pair's_order": {"agree": 2, "disagree": 0, "too_close_to_tell": 1}, "mean_difference": -34.9, "mean_absolute_difference_as_percent_of_the_mean_size": 10.2, "mean_absolute_difference_in_changes_between_members_as_percent_of_their_mean_size": 67.8}, "ωB97M(2) against ωB97M-V": {"on_each_member's_sign": {"agree": 3, "disagree": 0}, "on_each_pair's_order": {"agree": 2, "disagree": 0, "too_close_to_tell": 1}, "mean_difference": -9.87, "mean_absolute_difference_as_percent_of_the_mean_size": 2.9, "mean_absolute_difference_in_changes_between_members_as_percent_of_their_mean_size": 37.8}, "CCSD(T) against ωB97M-V": {"on_each_member's_sign": {"agree": 3, "disagree": 0}, "on_each_pair's_order": {"agree": 1, "disagree": 0, "too_close_to_tell": 2}, "mean_difference": -10.6, "mean_absolute_difference_as_percent_of_the_mean_size": 3.1, "mean_absolute_difference_in_changes_between_members_as_percent_of_their_mean_size": 88.9}}}, {"quantity": "the length of the bond that breaks, in Å", "methods_and_checks": ["Relaxed in PBE0-D3(BJ), in the DFT code. On 33 measured gas-phase bond lengths, PBE0-D3(BJ) is off by a mean of 0.009 Å (0.5%), and passes the marks that were set beforehand."], "members": [{"member": "LaCp2(vinyl) (Z = Cp)", "PBE0-D3(BJ)": 2.441}, {"member": "La(vinyl)3 (Z = vinyl, vinyl)", "PBE0-D3(BJ)": 2.447}, {"member": "La(vinyl)Cl2 (Z = Cl)", "PBE0-D3(BJ)": 2.401}]}]}